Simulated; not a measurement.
{"formula": "Mg2Rh4GaGe", "space_group": "P4/mmm", "property": "Bader charges", "method": {"name": "r²SCAN, with Bader's analysis of the density", "program": "our DFT code", "known_error": "In our tests on over 100 crystals, our DFT code's and VASP's mean charges of an element differed by 0.01 e in the median, and by about 0.3 e at most, in perchlorates, where our DFT code's match a calculation with all the electrons."}, "notes": ["A Bader charge is not an oxidation state: in a salt it's usually smaller, and in an alloy it also counts how the atoms share the space.", "Our own script averages the atoms' charges, and gives any maximum of the density on a bond between two like atoms of a non-metal or metalloid to those atoms.", "Electrons between the atoms, as in an electride, count as an atom's unless the density has a maximum there."], "values": {"mean_charges_e": {"Mg": 1.61, "Rh": -0.98, "Ga": 0.45, "Ge": 0.24}, "mean_basin_volumes_Å3": {"Mg": 4.8, "Rh": 18.8, "Ga": 12.2, "Ge": 13.6}}, "structure": {"cell": {"a": 4.276, "c": 6.052}, "sites": [["Mg", "1a", 0, 0, 0], ["Mg", "1d", 0.5, 0.5, 0.5], ["Rh", "4i", 0, 0.5, 0.247], ["Ga", "1b", 0, 0, 0.5], ["Ge", "1c", 0.5, 0.5, 0]], "relaxed_in": "r²SCAN", "starting_structure": "a calculated one from the Open Quantum Materials Database"}, "ground_state": {"method": "r²SCAN", "program": "our DFT code", "energy_above_hull_meV_per_atom": 0, "magnetic_order": "none"}, "run_times": {"this_property": ["Our DFT code, r²SCAN single point with Bader charges (8 atoms, 768 k-points): 21 s on 4 vCPUs (AMD EPYC)."]}}